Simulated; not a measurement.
{"formula": "Y2S3", "space_group": "Pnma", "property": "self-trapping of a carrier as a small polaron", "of": {"carrier": "electron"}, "method": {"name": "r²SCAN supercell at one k-point, searched from several distortions in PBEsol, with the carrier's self-interaction avoided by taking its energy from an orbital of the distorted, neutral cell and its forces from a run with a twentieth of it", "program": "VASP 6.6.1, with our DFT code for the permittivities", "known_error": "In 34 cases in oxides and halides, of which only three were free holes, it agreed with measurement on whether a carrier traps itself."}, "notes": ["A starting distortion around a single atom was calculated for Y, and for no other element.", "Only a few of the crystal's bonds and sites were distorted, so a trap elsewhere isn't ruled out.", "The remaining notes are on the crystal's structure and ground state.", "A real form can lie above another if it is made at high pressure or temperature. DFT can also misrank two forms, as r²SCAN puts rutile above anatase, and hcp Co above bcc."], "caution": "The crystal's structure or ground state is in some doubt; see the notes after the results.", "structure": {"cell": {"a": 10.638, "b": 3.872, "c": 10.512}, "sites": [["Y", "4c", 0.0099, 0.25, 0.1869], ["Y", "4c", 0.1916, 0.25, 0.5046], ["S", "4c", 0.1188, 0.25, 0.9445], ["S", "4c", 0.273, 0.25, 0.1949], ["S", "4c", 0.4535, 0.25, 0.8729]], "relaxed_in": "r²SCAN", "starting_structure": "a calculated one from the Materials Project"}, "values": {"trapping_energy_eV": 0.0}, "ground_state": {"method": "r²SCAN", "program": "our DFT code", "energy_above_hull_meV_per_atom": 17, "magnetic_order": "none"}, "notes_on_the_results": {"notes": ["The supercell has 60 atoms, and its images lie 10.5 Å apart. In that cell, at one mean-value k-point, away from Γ, VASP relaxed three starting distortions with PBEsol, in which none bound the electron, and then the likeliest of them with r²SCAN. In r²SCAN, at that k-point, the undistorted cell's lowest empty orbital is 87% on Y and 13% on S, counting only what lies within spheres about the atoms, which would miss much of it if it is s-like.", "No self-trapped electron was found. From the likeliest starting structure it spread too far to count as localised in both functionals, even when the forces that it exerts on the atoms were artificially increased. So the trapping energy is given as 0. A large polaron, wider than the cell, isn't ruled out.", "The remaining notes are on the crystal's structure and ground state.", "The crystal lies 17 meV per atom above another structure of this formula, one built by analogy with a form of Tm₂S₃, in space group Ia-3.", "Another structure of this formula, a measured one (COD 4030479) in space group P2_1/m, lies 7 meV per atom below the crystal.", "At its size, the gap in r²SCAN is typically 20 to 40% too narrow, by our tests, and can be under half the real one."]}, "run_times": {"this_property": ["Our DFT code, r²SCAN single point (20 atoms, 24 k-points): 11 s on 4 vCPUs (Intel Xeon).", "Our DFT code, r²SCAN DFPT Γ-point phonons, permittivity and Born charges with their ground state (20 atoms, 72 k-points, further k-points of its own for the field's response): 2.7 min on 16 vCPUs (AMD EPYC)."]}}